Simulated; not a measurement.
{"formula": "Ba2BiInSe5", "space_group": "Cmc2_1", "property": "point defect", "of": {"defect": "Bi on In's site"}, "method": {"name": "HSE06 supercell at one k-point, with the atoms held where r²SCAN+rVV10 left them after a search in PBEsol, and corrected for its size", "program": "VASP 6.6.1, with our DFT code for the band gap and the permittivities, and pydefect 0.10.1 for the correction", "known_error": "This sort of defect wasn't checked systematically, but donors' levels deeper than 0.1 eV were 0.3 eV from measured ones on average, and anion vacancies' 0.5 eV."}, "notes": ["Charges from +2 to 0 were calculated, in a supercell of 54 atoms whose images lie 11.5 Å apart. There, at one mean-value k-point, away from Γ, VASP relaxed eleven defect structures with PBEsol, and then, with r²SCAN+rVV10, the best at each charge that the defect held. A relaxation stops, often at its first step in the second functional, once it is predicted to gain under 4 meV more in the first or 8 meV in the second, and that gain is counted. One that runs out of steps may have up to 50 meV left. The size correction (after Kumagai and Oba) uses a static permittivity of 16 to 37 by axis.", "Only the nearest neighbours are listed, so longer bonds may be left out."], "caution": "Some of these results are doubtful; see the notes after them.", "structure": {"cell": {"a": 4.325, "b": 19.093, "c": 13.23}, "sites": [["Ba", "4a", 0, 0.1134, 0], ["Ba", "4a", 0, 0.129, 0.3735], ["Bi", "4a", 0, 0.2163, 0.6632], ["In", "4a", 0, 0.442, 0.2438], ["Se", "4a", 0, 0.045, 0.6322], ["Se", "4a", 0, 0.2847, 0.0177], ["Se", "4a", 0, 0.3125, 0.32], ["Se", "4a", 0, 0.3585, 0.6843], ["Se", "4a", 0, 0.4957, 0.914]], "relaxed_in": "r²SCAN+rVV10", "starting_structure": "a measured one from the Crystallography Open Database"}, "values": {"host_band_gap_eV": 1.78, "stable_charges": [1, 0], "further_charges_may_be_stable": true, "transition_levels": [{"charges": "+1/0", "above_valence_band_eV": null, "below_conduction_band_eV": null}]}, "ground_state": {"method": "r²SCAN+rVV10", "program": "our DFT code", "energy_above_hull_meV_per_atom": 0, "magnetic_order": "none"}, "notes_on_the_results": {"notes": ["VASP then ran HSE06 on three of the defect's structures and on the perfect cell, with the atoms held. Those are the states that were stable in r²SCAN or might become so, and the hybrid hasn't tested any other charge. The valence-band top is the perfect cell's highest level, moved by r²SCAN's step from its k-point to the true top, and the gap of 1.8 eV is HSE06's by our DFT code. These values leave out spin–orbit coupling, which narrows the ground state's gap by 0.10 eV.", "A carrier that is widely spread in r²SCAN isn't shown to be localised in the hybrid. In so small a cell its exchange with itself and the size correction then make its level too deep, so that isn't settled.", "A charge of +2 isn't counted, since its last carriers are probably the band's own, which only so small a cell holds near the defect.", "As the Fermi level rises through the gap, the defect's charge seems to go from +2 to +1, then 0. (+2/+1) isn't settled, and came out 0.00 eV above the valence-band top and 1.78 eV below the conduction-band bottom. (+1/0) isn't settled, and came out 0.31 eV above the valence-band top and 1.47 eV below the conduction-band bottom. No negative state was found to be stable in the gap.", "Counting from the valence-band top, the study from r²SCAN+rVV10's energies, in the same gap, has no level in the gap.", "At a charge of +2, it has 4 Se at 2.63 to 2.76 Å, where In had 4 Se at 2.55 to 2.67 Å. At a charge of +1, with one unpaired electron and 65% of the atoms' spin on three Se, it has 4 Se at 2.66 to 2.80 Å, where In had 4 Se at 2.55 to 2.67 Å. At a charge of 0, it has 4 Se at 2.72 to 2.86 Å, where In had 4 Se at 2.55 to 2.67 Å, and lies 0.3 Å off the site.", "At a charge of +2 a carrier has a wide orbital, which in so small a cell gains up to 0.08 eV too much by exchange with itself, so it may be bound that much less.", "No run was made at a negative charge, since the search stops where PBEsol shows no level of the defect's own for more electrons, so such a state isn't ruled out. That near the valence-band top, and at so high a charge, (+2/+1) may not lie in the gap at all, given the error of the correction for the cell's size. Not every starting structure settled in the search for a distortion that traps an electron at a charge of +2, so a lower state at a charge of +1 may have been missed.", "The remaining notes are on the crystal's structure and ground state.", "Spin–orbit coupling narrows the gap in r²SCAN+rVV10 little, if at all. In our tests on such compounds of Pb, Bi or Po, that gap was typically 20 to 30% narrower than HSE06's, which may itself be too wide."]}, "run_times": {"this_property": ["Our DFT code, r²SCAN single point, 2 runs (18 atoms): 53 s (20 k-points) and 2.5 min (80 k-points) on 4 vCPUs (Intel Xeon).", "Our DFT code, r²SCAN single point with band energies (18 atoms, 20 k-points, bands at 48 k-points): 37 s on 16 vCPUs (AMD EPYC).", "Our DFT code, r²SCAN single point with band energies, 3 runs (18 atoms): from 70 s (20 k-points, bands at 6 k-points) to 82 s (60 k-points, bands at 4 k-points) on 4 vCPUs (Intel Xeon), summing to 3.9 min.", "Our DFT code, HSE06 single point with band energies (18 atoms, 24 k-points, bands at 1 k-point): 3.5 min on 32 vCPUs (AMD EPYC).", "Our DFT code, r²SCAN DFPT Γ-point phonons, permittivity and Born charges with their ground state (18 atoms, 40 k-points, further k-points of its own for the field's response): 18 min on 4 vCPUs (Intel Xeon 6975P-C).", "pydefect, finite-size charge corrections, 10 runs: 2 to 3 s each on 4 vCPUs, summing to 23 s.", "Its runs, timed or not, include those on the perfect crystal, and the semilocal search for the defect's structures."]}}